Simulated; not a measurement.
{"material": "amorphous La₀.₇Al₀.₃O₁.₅ on 4H-SiC", "family": "amorphous insulators on GaN and silicon carbide", "design": {"channel": "4H-SiC", "host": "La", "guest": "Al", "share": 0.3, "nitrogen": 0}, "what": "one periodic stack of amorphous La₀.₇Al₀.₃O₁.₅ and 4H-SiC(0001), with two interfaces", "formula": "Al11La25C120H24O66Si120", "method": "Quenched from the melt with the learned potential PET-MAD, and partly relaxed in r²SCAN with the channel's inner planes held. The barriers use this stack's line-up, HSE06 edges for the channel, and dielectric-dependent PBE0 edges for the vibrating glass. The channel is two mirrored halves, whose backs are capped with hydrogen and face each other across a gap.", "check_against_measurements": {"summary": "Barriers for holes were compared with 18 photoemission values from three groups, mostly of simple oxides on GaN. A change of insulator within one group's values was 0.63 eV off, against 1.03 eV for predicting no change, but among the metal oxides alone it was hardly better than predicting no change. Barriers for electrons failed the same check (1.6 eV off, no better than no change), and oxynitrides, the interface's own dipole and the other properties are unchecked.", "properties": {"barrier for holes": {"bar": "missed, with an error in a change of 0.63 eV, where 0.5 was allowed and predicting no change gives 1.03", "least_change_taken_as_resolved": "0.65 eV"}}, "failed": {"barrier for electrons": "an error in a change of 1.63 eV, against a bar of 0.50 and 1.60 for predicting no change"}}, "known_limit": "Against 12 measured cases on GaN and SiC, ten of this method's conduction edges were within about 0.8 eV, as often high as low. MgO's was about 3 eV too low, and that of an oxide of Al and Ti 1.5 eV too high. So a change in the barrier for electrons between insulators was no better than predicting none.", "caveats": ["By our own rule, a cell is partly crystallised if its cations' strongest Bragg peak is over half a perfect crystal's. Glassy ones have 0.15 to 0.4 of it, and some lie between.", "The hybrid's gaps of these glasses can miss those of real films by about 2 eV either way. Silica's is 9.9 eV against a measured 8.9 (Afanas'ev and Stesmans, 2000), and MgO's barriers on GaN are 2.3 eV for holes and 0.1 for electrons, against a measured 1.2 and 2.8 (Supardan and colleagues, 2019)."], "quench_ps": 13.8, "partly_crystallised": false, "strongest_bragg_peak_of_the_cations": 0.355, "barriers_ev": {"electrons": 0.98, "holes": 1.389}, "r2scan_gap_at_one_k_point_ev": 1.783, "largest_force_left_ev_angstrom": 0.114, "structure_from_learned_potential": {"lattice_angstrom": [[9.228, 5.328, 0.0], [-9.228, 5.328, 0.0], [0.0, 0.0, 45.844]], "sites_fractional": [["Si", 0.9999, 0.5024, 0.5974], ["Si", 0.1692, 0.8347, 0.5987], ["Si", 0.0014, 0.0077, 0.5984], ["Si", 0.1667, 0.336, 0.5983], ["Si", 0.3314, 0.6647, 0.5995], ["Si", 0.3345, 0.1691, 0.5991], ["Si", 0.5002, 0.4974, 0.5971], ["Si", 0.6707, 0.8337, 0.5993], ["Si", 0.5022, 0.0018, 0.5994], ["Si", 0.6649, 0.3351, 0.5987], ["Si", 0.8316, 0.6651, 0.5919], ["Si", 0.8361, 0.1704, 0.5981], ["C", 0.1682, 0.6687, 0.5843], ["C", 0.3343, 0.0018, 0.585], ["C", 0.1687, 0.1702, 0.5848], ["C", 0.3342, 0.5013, 0.5844], ["C", 0.5006, 0.8323, 0.586], ["C", 0.4992, 0.3319, 0.5834], ["C", 0.6649, 0.6665, 0.5832], ["C", 0.8333, 0.0013, 0.5843], ["C", 0.6674, 0.1688, 0.5848], ["C", 0.8328, 0.4983, 0.5835], ["C", 0.0014, 0.8369, 0.5846], ["C", 0.0016, 0.3363, 0.5837], ["Si", 0.1676, 0.6672, 0.5431], ["Si", 0.3338, 0.0006, 0.5435], ["Si", 0.1671, 0.1676, 0.5433], ["Si", 0.3331, 0.5002, 0.5431], ["Si", 0.4999, 0.833, 0.5438], ["Si", 0.4994, 0.3323, 0.5428], ["Si", 0.6661, 0.6667, 0.5422], ["Si", 0.8331, 0.0002, 0.5432], ["Si", 0.6664, 0.1669, 0.5434], ["Si", 0.833, 0.499, 0.5423], ["Si", 0.0004, 0.8342, 0.5428], ["Si", 0.0004, 0.3337, 0.5429], ["C", 0.1667, 0.5, 0.5292], ["C", 0.3333, 0.8333, 0.5292], ["C", 0.1667, 1.0, 0.5292], ["C", 0.3333, 0.3333, 0.5292], ["C", 0.5, 0.6667, 0.5292], ["C", 0.5, 0.1667, 0.5292], ["C", 0.6667, 0.5, 0.5292], ["C", 0.8333, 0.8333, 0.5292], ["C", 0.6667, 1.0, 0.5292], ["C", 0.8333, 0.3333, 0.5292], ["C", 0.0, 0.6667, 0.5292], ["C", 0.0, 0.1667, 0.5292], ["Si", 0.1667, 0.5, 0.4879], ["Si", 0.3333, 0.8333, 0.4879], ["Si", 0.1667, 1.0, 0.4879], ["Si", 0.3333, 0.3333, 0.4879], ["Si", 0.5, 0.6667, 0.4879], ["Si", 0.5, 0.1667, 0.4879], ["Si", 0.6667, 0.5, 0.4879], ["Si", 0.8333, 0.8333, 0.4879], ["Si", 0.6667, 1.0, 0.4879], ["Si", 0.8333, 0.3333, 0.4879], ["Si", 0.0, 0.6667, 0.4879], ["Si", 0.0, 0.1667, 0.4879], ["C", 0.1667, 0.6667, 0.4742], ["C", 0.3333, 0.0, 0.4742], ["C", 0.1667, 0.1667, 0.4742], ["C", 0.3333, 0.5, 0.4742], ["C", 0.5, 0.8333, 0.4742], ["C", 0.5, 0.3333, 0.4742], ["C", 0.6667, 0.6667, 0.4742], ["C", 0.8333, 0.0, 0.4742], ["C", 0.6667, 0.1667, 0.4742], ["C", 0.8333, 0.5, 0.4742], ["C", 0.0, 0.8333, 0.4742], ["C", 0.0, 0.3333, 0.4742], ["Si", 0.1667, 0.6667, 0.433], ["Si", 0.3333, 0.0, 0.433], ["Si", 0.1667, 0.1667, 0.433], ["Si", 0.3333, 0.5, 0.433], ["Si", 0.5, 0.8333, 0.433], ["Si", 0.5, 0.3333, 0.433], ["Si", 0.6667, 0.6667, 0.433], ["Si", 0.8333, 0.0, 0.433], ["Si", 0.6667, 0.1667, 0.433], ["Si", 0.8333, 0.5, 0.433], ["Si", 0.0, 0.8333, 0.433], ["Si", 0.0, 0.3333, 0.433], ["C", 1.0, 0.5, 0.4194], ["C", 0.1667, 0.8333, 0.4194], ["C", 0.0, 0.0, 0.4194], ["C", 0.1667, 0.3333, 0.4194], ["C", 0.3333, 0.6667, 0.4194], ["C", 0.3333, 0.1667, 0.4194], ["C", 0.5, 0.5, 0.4194], ["C", 0.6667, 0.8333, 0.4194], ["C", 0.5, 1.0, 0.4194], ["C", 0.6667, 0.3333, 0.4194], ["C", 0.8333, 0.6667, 0.4194], ["C", 0.8333, 0.1667, 0.4194], ["Si", 1.0, 0.5, 0.3781], ["Si", 0.1667, 0.8333, 0.3781], ["Si", 0.0, 0.0, 0.3781], ["Si", 0.1667, 0.3333, 0.3781], ["Si", 0.3333, 0.6667, 0.3781], ["Si", 0.3333, 0.1667, 0.3781], ["Si", 0.5, 0.5, 0.3781], ["Si", 0.6667, 0.8333, 0.3781], ["Si", 0.5, 1.0, 0.3781], ["Si", 0.6667, 0.3333, 0.3781], ["Si", 0.8333, 0.6667, 0.3781], ["Si", 0.8333, 0.1667, 0.3781], ["C", 0.1667, 0.6667, 0.3643], ["C", 0.3333, 0.0, 0.3643], ["C", 0.1667, 0.1667, 0.3643], ["C", 0.3333, 0.5, 0.3643], ["C", 0.5, 0.8333, 0.3643], ["C", 0.5, 0.3333, 0.3643], ["C", 0.6667, 0.6667, 0.3643], ["C", 0.8333, 0.0, 0.3643], ["C", 0.6667, 0.1667, 0.3643], ["C", 0.8333, 0.5, 0.3643], ["C", 0.0, 0.8333, 0.3643], ["C", 0.0, 0.3333, 0.3643], ["H", 0.1667, 0.6667, 0.341], ["H", 0.3333, 0.0, 0.341], ["H", 0.1667, 0.1667, 0.341], ["H", 0.3333, 0.5, 0.341], ["H", 0.5, 0.8333, 0.341], ["H", 0.5, 0.3333, 0.341], ["H", 0.6667, 0.6667, 0.341], ["H", 0.8333, 0.0, 0.341], ["H", 0.6667, 0.1667, 0.341], ["H", 0.8333, 0.5, 0.341], ["H", 0.0, 0.8333, 0.341], ["H", 0.0, 0.3333, 0.341], ["Si", 0.0072, 0.5033, 0.9996], ["Si", 0.1651, 0.8337, 0.0005], ["Si", 0.0008, 0.0023, 0.002], ["Si", 0.1704, 0.341, 0.9997], ["Si", 0.3381, 0.6734, 0.9995], ["Si", 0.3325, 0.1703, 0.0014], ["Si", 0.5021, 0.5055, 0.9967], ["Si", 0.6698, 0.8411, 0.9998], ["Si", 0.4998, 0.0027, 0.0031], ["Si", 0.669, 0.3357, 0.9965], ["Si", 0.8349, 0.6686, 0.9985], ["Si", 0.8372, 0.1696, 0.9978], ["C", 0.1697, 0.6705, 0.014], ["C", 0.3314, 0.0025, 0.015], ["C", 0.168, 0.1721, 0.0141], ["C", 0.3377, 0.5051, 0.0132], ["C", 0.5032, 0.8375, 0.0147], ["C", 0.5027, 0.3378, 0.012], ["C", 0.6681, 0.6704, 0.0123], ["C", 0.8352, 0.0048, 0.0141], ["C", 0.6704, 0.1709, 0.0128], ["C", 0.8355, 0.5013, 0.0122], ["C", 0.9996, 0.8339, 0.0139], ["C", 0.0014, 0.3347, 0.0135], ["Si", 0.1671, 0.6671, 0.0548], ["Si", 0.3326, 0.0002, 0.0556], ["Si", 0.1664, 0.1674, 0.0552], ["Si", 0.3345, 0.5008, 0.0543], ["Si", 0.5006, 0.8335, 0.0553], ["Si", 0.5011, 0.3348, 0.054], ["Si", 0.6665, 0.6668, 0.054], ["Si", 0.8338, 0.001, 0.055], ["Si", 0.6683, 0.1684, 0.0544], ["Si", 0.8334, 0.4998, 0.0539], ["Si", 0.9995, 0.8331, 0.055], ["Si", 0.9999, 0.3333, 0.0545], ["C", 0.1667, 0.5, 0.0685], ["C", 0.3333, 0.8333, 0.0685], ["C", 0.1667, 1.0, 0.0685], ["C", 0.3333, 0.3333, 0.0685], ["C", 0.5, 0.6667, 0.0685], ["C", 0.5, 0.1667, 0.0685], ["C", 0.6667, 0.5, 0.0685], ["C", 0.8333, 0.8333, 0.0685], ["C", 0.6667, 1.0, 0.0685], ["C", 0.8333, 0.3333, 0.0685], ["C", 0.0, 0.6667, 0.0685], ["C", 0.0, 0.1667, 0.0685], ["Si", 0.1667, 0.5, 0.1098], ["Si", 0.3333, 0.8333, 0.1098], ["Si", 0.1667, 1.0, 0.1098], ["Si", 0.3333, 0.3333, 0.1098], ["Si", 0.5, 0.6667, 0.1098], ["Si", 0.5, 0.1667, 0.1098], ["Si", 0.6667, 0.5, 0.1098], ["Si", 0.8333, 0.8333, 0.1098], ["Si", 0.6667, 1.0, 0.1098], ["Si", 0.8333, 0.3333, 0.1098], ["Si", 0.0, 0.6667, 0.1098], ["Si", 0.0, 0.1667, 0.1098], ["C", 0.1667, 0.6667, 0.1236], ["C", 0.3333, 0.0, 0.1236], ["C", 0.1667, 0.1667, 0.1236], ["C", 0.3333, 0.5, 0.1236], ["C", 0.5, 0.8333, 0.1236], ["C", 0.5, 0.3333, 0.1236], ["C", 0.6667, 0.6667, 0.1236], ["C", 0.8333, 0.0, 0.1236], ["C", 0.6667, 0.1667, 0.1236], ["C", 0.8333, 0.5, 0.1236], ["C", 0.0, 0.8333, 0.1236], ["C", 0.0, 0.3333, 0.1236], ["Si", 0.1667, 0.6667, 0.1648], ["Si", 0.3333, 0.0, 0.1648], ["Si", 0.1667, 0.1667, 0.1648], ["Si", 0.3333, 0.5, 0.1648], ["Si", 0.5, 0.8333, 0.1648], ["Si", 0.5, 0.3333, 0.1648], ["Si", 0.6667, 0.6667, 0.1648], ["Si", 0.8333, 0.0, 0.1648], ["Si", 0.6667, 0.1667, 0.1648], ["Si", 0.8333, 0.5, 0.1648], ["Si", 0.0, 0.8333, 0.1648], ["Si", 0.0, 0.3333, 0.1648], ["C", 1.0, 0.5, 0.1784], ["C", 0.1667, 0.8333, 0.1784], ["C", 0.0, 0.0, 0.1784], ["C", 0.1667, 0.3333, 0.1784], ["C", 0.3333, 0.6667, 0.1784], ["C", 0.3333, 0.1667, 0.1784], ["C", 0.5, 0.5, 0.1784], ["C", 0.6667, 0.8333, 0.1784], ["C", 0.5, 1.0, 0.1784], ["C", 0.6667, 0.3333, 0.1784], ["C", 0.8333, 0.6667, 0.1784], ["C", 0.8333, 0.1667, 0.1784], ["Si", 1.0, 0.5, 0.2197], ["Si", 0.1667, 0.8333, 0.2197], ["Si", 0.0, 0.0, 0.2197], ["Si", 0.1667, 0.3333, 0.2197], ["Si", 0.3333, 0.6667, 0.2197], ["Si", 0.3333, 0.1667, 0.2197], ["Si", 0.5, 0.5, 0.2197], ["Si", 0.6667, 0.8333, 0.2197], ["Si", 0.5, 1.0, 0.2197], ["Si", 0.6667, 0.3333, 0.2197], ["Si", 0.8333, 0.6667, 0.2197], ["Si", 0.8333, 0.1667, 0.2197], ["C", 0.1667, 0.6667, 0.2334], ["C", 0.3333, 0.0, 0.2334], ["C", 0.1667, 0.1667, 0.2334], ["C", 0.3333, 0.5, 0.2334], ["C", 0.5, 0.8333, 0.2334], ["C", 0.5, 0.3333, 0.2334], ["C", 0.6667, 0.6667, 0.2334], ["C", 0.8333, 0.0, 0.2334], ["C", 0.6667, 0.1667, 0.2334], ["C", 0.8333, 0.5, 0.2334], ["C", 0.0, 0.8333, 0.2334], ["C", 0.0, 0.3333, 0.2334], ["H", 0.1667, 0.6667, 0.2568], ["H", 0.3333, 0.0, 0.2568], ["H", 0.1667, 0.1667, 0.2568], ["H", 0.3333, 0.5, 0.2568], ["H", 0.5, 0.8333, 0.2568], ["H", 0.5, 0.3333, 0.2568], ["H", 0.6667, 0.6667, 0.2568], ["H", 0.8333, 0.0, 0.2568], ["H", 0.6667, 0.1667, 0.2568], ["H", 0.8333, 0.5, 0.2568], ["H", 0.0, 0.8333, 0.2568], ["H", 0.0, 0.3333, 0.2568], ["O", 0.0885, 0.4181, 0.7488], ["La", 0.804, 0.4865, 0.7809], ["La", 0.8923, 0.5181, 0.9292], ["O", 0.2357, 0.2779, 0.9066], ["Al", 0.419, 0.8359, 0.726], ["Al", 0.8495, 0.224, 0.8806], ["O", 0.678, 0.8624, 0.9646], ["Al", 0.9979, 0.4314, 0.7177], ["O", 0.1704, 0.8468, 0.9648], ["O", 0.969, 0.9053, 0.9103], ["O", 0.0612, 0.6487, 0.7821], ["La", 0.3346, 0.9778, 0.6721], ["O", 0.9732, 0.3842, 0.8978], ["O", 0.4329, 0.0088, 0.7286], ["O", 0.6692, 0.3348, 0.9608], ["O", 0.8467, 0.1772, 0.633], ["O", 0.0586, 0.0259, 0.8547], ["O", 0.6677, 0.1862, 0.8866], ["O", 0.0973, 0.9488, 0.6868], ["O", 0.6591, 0.3495, 0.6338], ["La", 0.0646, 0.8833, 0.8082], ["O", 0.3185, 0.1535, 0.9653], ["O", 0.8537, 0.0723, 0.8959], ["La", 0.7036, 0.7251, 0.9287], ["O", 0.6051, 0.0154, 0.8158], ["O", 0.1616, 0.3477, 0.6342], ["O", 0.682, 0.8183, 0.6344], ["La", 0.2462, 0.5481, 0.9258], ["O", 0.3191, 0.969, 0.7917], ["Al", 0.3255, 0.9985, 0.9529], ["O", 0.7563, 0.6969, 0.6896], ["O", 0.8221, 0.2621, 0.7859], ["Al", 0.4135, 0.9439, 0.8193], ["O", 0.2085, 0.1665, 0.799], ["O", 0.8405, 0.6708, 0.9631], ["O", 0.3108, 0.6408, 0.6357], ["O", 0.7454, 0.7922, 0.8691], ["O", 0.5239, 0.2104, 0.6805], ["La", 0.1, 0.5439, 0.8528], ["La", 0.908, 0.8968, 0.7266], ["La", 0.5257, 0.6611, 0.6703], ["O", 0.3828, 0.0471, 0.9175], ["O", 0.8693, 0.9553, 0.7758], ["La", 0.1746, 0.8955, 0.8861], ["O", 0.5144, 0.8076, 0.7545], ["O", 0.6915, 0.5242, 0.9056], ["O", 0.1751, 0.344, 0.9643], ["O", 0.4732, 0.3111, 0.8689], ["O", 0.8399, 0.1614, 0.9622], ["O", 0.6731, 0.3068, 0.8321], ["Al", 0.5007, 0.3292, 0.6539], ["O", 0.1637, 0.8349, 0.6341], ["O", 0.4756, 0.4246, 0.685], ["La", 0.4645, 0.3192, 0.9236], ["O", 0.2382, 0.7149, 0.7323], ["La", 0.2598, 0.6105, 0.7799], ["La", 0.6209, 0.0149, 0.9287], ["O", 0.3354, 0.7534, 0.8253], ["La", 0.0414, 0.2196, 0.7778], ["La", 0.7058, 0.1146, 0.6714], ["O", 0.4015, 0.0226, 0.8527], ["Al", 0.0855, 0.7149, 0.7452], ["La", 0.9285, 0.7886, 0.6542], ["Al", 0.9067, 0.9523, 0.8778], ["La", 0.3122, 0.1192, 0.755], ["O", 0.056, 0.7378, 0.8481], ["La", 0.6742, 0.4496, 0.7119], ["O", 0.3487, 0.6853, 0.9648], ["O", 0.507, 0.4892, 0.6322], ["Al", 0.1405, 0.4915, 0.6498], ["O", 0.8704, 0.0509, 0.6943], ["O", 0.5264, 0.5869, 0.8288], ["O", 0.8923, 0.2383, 0.8438], ["O", 0.7145, 0.6172, 0.7524], ["O", 0.1006, 0.4384, 0.686], ["O", 0.5224, 0.7841, 0.9094], ["O", 0.4886, 0.8512, 0.6907], ["La", 0.6603, 0.1198, 0.7504], ["O", 0.1366, 0.6738, 0.9028], ["La", 0.6945, 0.5532, 0.8531], ["La", 0.1022, 0.1829, 0.6796], ["O", 0.028, 0.5069, 0.9646], ["La", 0.256, 0.3021, 0.8485], ["La", 0.0417, 0.1391, 0.9362], ["La", 0.6607, 0.7417, 0.7859], ["O", 0.5943, 0.2948, 0.7548], ["O", 0.0035, 0.5087, 0.6328], ["O", 0.8159, 0.6693, 0.8099], ["O", 0.8101, 0.2872, 0.7137], ["O", 0.2947, 0.5365, 0.8729], ["O", 0.0068, 0.0128, 0.6337], ["Al", 0.5457, 0.198, 0.8608], ["O", 0.1265, 0.1527, 0.7334], ["O", 0.1725, 0.4231, 0.8139], ["O", 0.0872, 0.8762, 0.7512], ["O", 0.3441, 0.1822, 0.6351], ["Al", 0.7475, 0.1963, 0.8203], ["O", 0.5038, 0.0025, 0.6347], ["La", 0.5019, 0.7521, 0.8594], ["O", 0.4792, 0.0006, 0.9677], ["O", 0.9459, 0.5692, 0.7253], ["O", 0.5065, 0.5091, 0.9607]]}, "structure_after_r2scan": {"lattice_angstrom": [[9.228, 5.328, 0.0], [-9.228, 5.328, 0.0], [0.0, 0.0, 45.844]], "sites_fractional": [["Si", 0.0003, 0.5004, 0.5976], ["Si", 0.169, 0.8313, 0.5986], ["Si", 0.0005, 0.0076, 0.5981], ["Si", 0.1654, 0.3333, 0.5981], ["Si", 0.3295, 0.6612, 0.5999], ["Si", 0.3318, 0.1655, 0.5987], ["Si", 0.4973, 0.4929, 0.597], ["Si", 0.6691, 0.8331, 0.5995], ["Si", 0.5009, 0.9988, 0.5994], ["Si", 0.662, 0.3319, 0.5988], ["Si", 0.8306, 0.664, 0.5881], ["Si", 0.8346, 0.1691, 0.598], ["C", 0.1673, 0.6662, 0.5842], ["C", 0.333, 0.9991, 0.585], ["C", 0.1676, 0.1682, 0.5843], ["C", 0.3333, 0.4991, 0.5843], ["C", 0.499, 0.8296, 0.5861], ["C", 0.4974, 0.3292, 0.5832], ["C", 0.6637, 0.6645, 0.5836], ["C", 0.832, 1.0, 0.5842], ["C", 0.6659, 0.1671, 0.5848], ["C", 0.8319, 0.4971, 0.584], ["C", 0.9996, 0.8344, 0.5849], ["C", 0.0004, 0.3346, 0.5836], ["Si", 0.1681, 0.6667, 0.5432], ["Si", 0.334, 1.0, 0.5436], ["Si", 0.167, 0.1677, 0.5432], ["Si", 0.3327, 0.4995, 0.5433], ["Si", 0.4996, 0.8326, 0.544], ["Si", 0.4986, 0.3313, 0.5428], ["Si", 0.6651, 0.6665, 0.5419], ["Si", 0.8327, 0.0004, 0.5433], ["Si", 0.6658, 0.1663, 0.5436], ["Si", 0.8329, 0.4981, 0.5419], ["Si", 0.0007, 0.8344, 0.5423], ["Si", 0.0006, 0.3336, 0.543], ["C", 0.1667, 0.5, 0.5292], ["C", 0.3333, 0.8333, 0.5292], ["C", 0.1667, 1.0, 0.5292], ["C", 0.3333, 0.3333, 0.5292], ["C", 0.5, 0.6667, 0.5292], ["C", 0.5, 0.1667, 0.5292], ["C", 0.6667, 0.5, 0.5292], ["C", 0.8333, 0.8333, 0.5292], ["C", 0.6667, 1.0, 0.5292], ["C", 0.8333, 0.3333, 0.5292], ["C", 0.0, 0.6667, 0.5292], ["C", 0.0, 0.1667, 0.5292], ["Si", 0.1667, 0.5, 0.4879], ["Si", 0.3333, 0.8333, 0.4879], ["Si", 0.1667, 1.0, 0.4879], ["Si", 0.3333, 0.3333, 0.4879], ["Si", 0.5, 0.6667, 0.4879], ["Si", 0.5, 0.1667, 0.4879], ["Si", 0.6667, 0.5, 0.4879], ["Si", 0.8333, 0.8333, 0.4879], ["Si", 0.6667, 1.0, 0.4879], ["Si", 0.8333, 0.3333, 0.4879], ["Si", 0.0, 0.6667, 0.4879], ["Si", 0.0, 0.1667, 0.4879], ["C", 0.1667, 0.6667, 0.4742], ["C", 0.3333, 0.0, 0.4742], ["C", 0.1667, 0.1667, 0.4742], ["C", 0.3333, 0.5, 0.4742], ["C", 0.5, 0.8333, 0.4742], ["C", 0.5, 0.3333, 0.4742], ["C", 0.6667, 0.6667, 0.4742], ["C", 0.8333, 0.0, 0.4742], ["C", 0.6667, 0.1667, 0.4742], ["C", 0.8333, 0.5, 0.4742], ["C", 0.0, 0.8333, 0.4742], ["C", 0.0, 0.3333, 0.4742], ["Si", 0.1667, 0.6667, 0.433], ["Si", 0.3333, 0.0, 0.433], ["Si", 0.1667, 0.1667, 0.433], ["Si", 0.3333, 0.5, 0.433], ["Si", 0.5, 0.8333, 0.433], ["Si", 0.5, 0.3333, 0.433], ["Si", 0.6667, 0.6667, 0.433], ["Si", 0.8333, 0.0, 0.433], ["Si", 0.6667, 0.1667, 0.433], ["Si", 0.8333, 0.5, 0.433], ["Si", 0.0, 0.8333, 0.433], ["Si", 0.0, 0.3333, 0.433], ["C", 1.0, 0.5, 0.4194], ["C", 0.1667, 0.8333, 0.4194], ["C", 0.0, 0.0, 0.4194], ["C", 0.1667, 0.3333, 0.4194], ["C", 0.3333, 0.6667, 0.4194], ["C", 0.3333, 0.1667, 0.4194], ["C", 0.5, 0.5, 0.4194], ["C", 0.6667, 0.8333, 0.4194], ["C", 0.5, 1.0, 0.4194], ["C", 0.6667, 0.3333, 0.4194], ["C", 0.8333, 0.6667, 0.4194], ["C", 0.8333, 0.1667, 0.4194], ["Si", 1.0, 0.5, 0.3781], ["Si", 0.1667, 0.8333, 0.3781], ["Si", 0.0, 0.0, 0.3781], ["Si", 0.1667, 0.3333, 0.3781], ["Si", 0.3333, 0.6667, 0.3781], ["Si", 0.3333, 0.1667, 0.3781], ["Si", 0.5, 0.5, 0.3781], ["Si", 0.6667, 0.8333, 0.3781], ["Si", 0.5, 1.0, 0.3781], ["Si", 0.6667, 0.3333, 0.3781], ["Si", 0.8333, 0.6667, 0.3781], ["Si", 0.8333, 0.1667, 0.3781], ["C", 0.1667, 0.6667, 0.3643], ["C", 0.3333, 0.0, 0.3643], ["C", 0.1667, 0.1667, 0.3643], ["C", 0.3333, 0.5, 0.3643], ["C", 0.5, 0.8333, 0.3643], ["C", 0.5, 0.3333, 0.3643], ["C", 0.6667, 0.6667, 0.3643], ["C", 0.8333, 0.0, 0.3643], ["C", 0.6667, 0.1667, 0.3643], ["C", 0.8333, 0.5, 0.3643], ["C", 0.0, 0.8333, 0.3643], ["C", 0.0, 0.3333, 0.3643], ["H", 0.1667, 0.6667, 0.341], ["H", 0.3333, 0.0, 0.341], ["H", 0.1667, 0.1667, 0.341], ["H", 0.3333, 0.5, 0.341], ["H", 0.5, 0.8333, 0.341], ["H", 0.5, 0.3333, 0.341], ["H", 0.6667, 0.6667, 0.341], ["H", 0.8333, 0.0, 0.341], ["H", 0.6667, 0.1667, 0.341], ["H", 0.8333, 0.5, 0.341], ["H", 0.0, 0.8333, 0.341], ["H", 0.0, 0.3333, 0.341], ["Si", 0.0057, 0.5014, 0.9999], ["Si", 0.165, 0.8307, 0.0007], ["Si", 0.999, 0.9985, 0.0086], ["Si", 0.1666, 0.3382, 0.9993], ["Si", 0.3362, 0.6718, 0.9994], ["Si", 0.3326, 0.1665, 0.0012], ["Si", 0.4982, 0.5005, 0.9964], ["Si", 0.6668, 0.8348, 0.9991], ["Si", 0.4992, 0.0005, 0.0031], ["Si", 0.665, 0.3312, 0.9976], ["Si", 0.8313, 0.6614, 0.9982], ["Si", 0.8334, 0.169, 0.9977], ["C", 0.1683, 0.6684, 0.0143], ["C", 0.3305, 0.9997, 0.0152], ["C", 0.1663, 0.1685, 0.0137], ["C", 0.3346, 0.502, 0.0127], ["C", 0.5029, 0.8353, 0.0144], ["C", 0.4996, 0.3347, 0.0123], ["C", 0.666, 0.6662, 0.0119], ["C", 0.8332, 0.0018, 0.0134], ["C", 0.6681, 0.1679, 0.0133], ["C", 0.8336, 0.4978, 0.0126], ["C", 0.9973, 0.83, 0.0137], ["C", 0.9992, 0.332, 0.0135], ["Si", 0.1674, 0.6669, 0.0549], ["Si", 0.3331, 0.9997, 0.0555], ["Si", 0.167, 0.1678, 0.0558], ["Si", 0.3338, 0.5008, 0.054], ["Si", 0.5003, 0.8327, 0.055], ["Si", 0.5007, 0.3341, 0.054], ["Si", 0.6654, 0.6654, 0.0537], ["Si", 0.8325, 0.0005, 0.0555], ["Si", 0.6679, 0.1681, 0.0545], ["Si", 0.8326, 0.4988, 0.054], ["Si", 0.999, 0.8315, 0.0557], ["Si", 0.9995, 0.3333, 0.0544], ["C", 0.1667, 0.5, 0.0685], ["C", 0.3333, 0.8333, 0.0685], ["C", 0.1667, 1.0, 0.0685], ["C", 0.3333, 0.3333, 0.0685], ["C", 0.5, 0.6667, 0.0685], ["C", 0.5, 0.1667, 0.0685], ["C", 0.6667, 0.5, 0.0685], ["C", 0.8333, 0.8333, 0.0685], ["C", 0.6667, 1.0, 0.0685], ["C", 0.8333, 0.3333, 0.0685], ["C", 0.0, 0.6667, 0.0685], ["C", 0.0, 0.1667, 0.0685], ["Si", 0.1667, 0.5, 0.1098], ["Si", 0.3333, 0.8333, 0.1098], ["Si", 0.1667, 1.0, 0.1098], ["Si", 0.3333, 0.3333, 0.1098], ["Si", 0.5, 0.6667, 0.1098], ["Si", 0.5, 0.1667, 0.1098], ["Si", 0.6667, 0.5, 0.1098], ["Si", 0.8333, 0.8333, 0.1098], ["Si", 0.6667, 1.0, 0.1098], ["Si", 0.8333, 0.3333, 0.1098], ["Si", 0.0, 0.6667, 0.1098], ["Si", 0.0, 0.1667, 0.1098], ["C", 0.1667, 0.6667, 0.1236], ["C", 0.3333, 0.0, 0.1236], ["C", 0.1667, 0.1667, 0.1236], ["C", 0.3333, 0.5, 0.1236], ["C", 0.5, 0.8333, 0.1236], ["C", 0.5, 0.3333, 0.1236], ["C", 0.6667, 0.6667, 0.1236], ["C", 0.8333, 0.0, 0.1236], ["C", 0.6667, 0.1667, 0.1236], ["C", 0.8333, 0.5, 0.1236], ["C", 0.0, 0.8333, 0.1236], ["C", 0.0, 0.3333, 0.1236], ["Si", 0.1667, 0.6667, 0.1648], ["Si", 0.3333, 0.0, 0.1648], ["Si", 0.1667, 0.1667, 0.1648], ["Si", 0.3333, 0.5, 0.1648], ["Si", 0.5, 0.8333, 0.1648], ["Si", 0.5, 0.3333, 0.1648], ["Si", 0.6667, 0.6667, 0.1648], ["Si", 0.8333, 0.0, 0.1648], ["Si", 0.6667, 0.1667, 0.1648], ["Si", 0.8333, 0.5, 0.1648], ["Si", 0.0, 0.8333, 0.1648], ["Si", 0.0, 0.3333, 0.1648], ["C", 1.0, 0.5, 0.1784], ["C", 0.1667, 0.8333, 0.1784], ["C", 0.0, 0.0, 0.1784], ["C", 0.1667, 0.3333, 0.1784], ["C", 0.3333, 0.6667, 0.1784], ["C", 0.3333, 0.1667, 0.1784], ["C", 0.5, 0.5, 0.1784], ["C", 0.6667, 0.8333, 0.1784], ["C", 0.5, 1.0, 0.1784], ["C", 0.6667, 0.3333, 0.1784], ["C", 0.8333, 0.6667, 0.1784], ["C", 0.8333, 0.1667, 0.1784], ["Si", 1.0, 0.5, 0.2197], ["Si", 0.1667, 0.8333, 0.2197], ["Si", 0.0, 0.0, 0.2197], ["Si", 0.1667, 0.3333, 0.2197], ["Si", 0.3333, 0.6667, 0.2197], ["Si", 0.3333, 0.1667, 0.2197], ["Si", 0.5, 0.5, 0.2197], ["Si", 0.6667, 0.8333, 0.2197], ["Si", 0.5, 1.0, 0.2197], ["Si", 0.6667, 0.3333, 0.2197], ["Si", 0.8333, 0.6667, 0.2197], ["Si", 0.8333, 0.1667, 0.2197], ["C", 0.1667, 0.6667, 0.2334], ["C", 0.3333, 0.0, 0.2334], ["C", 0.1667, 0.1667, 0.2334], ["C", 0.3333, 0.5, 0.2334], ["C", 0.5, 0.8333, 0.2334], ["C", 0.5, 0.3333, 0.2334], ["C", 0.6667, 0.6667, 0.2334], ["C", 0.8333, 0.0, 0.2334], ["C", 0.6667, 0.1667, 0.2334], ["C", 0.8333, 0.5, 0.2334], ["C", 0.0, 0.8333, 0.2334], ["C", 0.0, 0.3333, 0.2334], ["H", 0.1667, 0.6667, 0.2568], ["H", 0.3333, 0.0, 0.2568], ["H", 0.1667, 0.1667, 0.2568], ["H", 0.3333, 0.5, 0.2568], ["H", 0.5, 0.8333, 0.2568], ["H", 0.5, 0.3333, 0.2568], ["H", 0.6667, 0.6667, 0.2568], ["H", 0.8333, 0.0, 0.2568], ["H", 0.6667, 0.1667, 0.2568], ["H", 0.8333, 0.5, 0.2568], ["H", 0.0, 0.8333, 0.2568], ["H", 0.0, 0.3333, 0.2568], ["O", 0.0804, 0.3935, 0.7488], ["La", 0.7791, 0.4537, 0.7809], ["La", 0.8669, 0.461, 0.9305], ["O", 0.2287, 0.261, 0.9059], ["Al", 0.3953, 0.8044, 0.7264], ["Al", 0.8285, 0.1924, 0.8809], ["O", 0.6797, 0.8543, 0.9638], ["Al", 0.9858, 0.4039, 0.7182], ["O", 0.1668, 0.8435, 0.9653], ["O", 0.9627, 0.8979, 0.9121], ["O", 0.0421, 0.6173, 0.7834], ["La", 0.3334, 0.963, 0.6724], ["O", 0.9628, 0.3294, 0.9024], ["O", 0.4171, 0.9801, 0.7282], ["O", 0.6609, 0.326, 0.962], ["O", 0.844, 0.176, 0.6329], ["O", 0.044, 0.9946, 0.8553], ["O", 0.6527, 0.1678, 0.8876], ["O", 0.0992, 0.9348, 0.6862], ["O", 0.6556, 0.3473, 0.6337], ["La", 0.0608, 0.8449, 0.8109], ["O", 0.317, 0.1478, 0.9654], ["O", 0.8209, 0.0324, 0.8936], ["La", 0.7051, 0.7051, 0.9287], ["O", 0.5924, 0.9844, 0.8204], ["O", 0.1597, 0.3418, 0.6339], ["O", 0.6794, 0.8161, 0.6345], ["La", 0.251, 0.5397, 0.9263], ["O", 0.3125, 0.9363, 0.7918], ["Al", 0.3218, 0.9924, 0.9533], ["O", 0.7513, 0.6758, 0.6884], ["O", 0.8044, 0.2327, 0.7865], ["Al", 0.4014, 0.9182, 0.8215], ["O", 0.1838, 0.1252, 0.7991], ["O", 0.8397, 0.6585, 0.963], ["O", 0.3059, 0.6333, 0.636], ["O", 0.7362, 0.7588, 0.8714], ["O", 0.518, 0.1971, 0.68], ["La", 0.0863, 0.5109, 0.854], ["La", 0.9016, 0.8829, 0.7252], ["La", 0.5234, 0.6455, 0.6705], ["O", 0.3678, 0.0228, 0.9171], ["O", 0.8097, 0.957, 0.7649], ["La", 0.152, 0.8592, 0.889], ["O", 0.4767, 0.7646, 0.7559], ["O", 0.6905, 0.5016, 0.9059], ["O", 0.1679, 0.3319, 0.964], ["O", 0.4655, 0.295, 0.8693], ["O", 0.8303, 0.1584, 0.9622], ["O", 0.6528, 0.2771, 0.8316], ["Al", 0.494, 0.3171, 0.6534], ["O", 0.1593, 0.8279, 0.6338], ["O", 0.4574, 0.4037, 0.6843], ["La", 0.455, 0.3044, 0.9229], ["O", 0.2123, 0.6877, 0.7312], ["La", 0.2438, 0.5857, 0.7808], ["La", 0.5955, 0.976, 0.9282], ["O", 0.31, 0.7274, 0.8286], ["La", 0.0265, 0.193, 0.7768], ["La", 0.7056, 0.0851, 0.6709], ["O", 0.378, 0.0028, 0.8529], ["Al", 0.0622, 0.6835, 0.7465], ["La", 0.9285, 0.7902, 0.654], ["Al", 0.8931, 0.9245, 0.8783], ["La", 0.3011, 0.0892, 0.7562], ["O", 0.0059, 0.6836, 0.852], ["La", 0.6569, 0.4193, 0.7116], ["O", 0.3483, 0.6892, 0.9647], ["O", 0.5038, 0.4827, 0.632], ["Al", 0.1345, 0.4812, 0.6501], ["O", 0.8763, 0.0238, 0.6889], ["O", 0.5237, 0.568, 0.8274], ["O", 0.8795, 0.2259, 0.8448], ["O", 0.6836, 0.5789, 0.7521], ["O", 0.0898, 0.4205, 0.6859], ["O", 0.5029, 0.7485, 0.9095], ["O", 0.4816, 0.8269, 0.6923], ["La", 0.6518, 0.0824, 0.7506], ["O", 0.1227, 0.6387, 0.903], ["La", 0.7023, 0.5391, 0.8526], ["La", 0.1125, 0.1759, 0.6787], ["O", 0.0272, 0.5045, 0.9651], ["La", 0.245, 0.2707, 0.8474], ["La", 0.0249, 0.1456, 0.9315], ["La", 0.6466, 0.7177, 0.7836], ["O", 0.5799, 0.2649, 0.7542], ["O", 0.0016, 0.5047, 0.6329], ["O", 0.8104, 0.6619, 0.8075], ["O", 0.8048, 0.249, 0.7139], ["O", 0.2829, 0.5073, 0.8726], ["O", 0.0096, 0.0127, 0.6332], ["Al", 0.5288, 0.1754, 0.8611], ["O", 0.1184, 0.1287, 0.7329], ["O", 0.1629, 0.3926, 0.8138], ["O", 0.062, 0.8439, 0.7535], ["O", 0.3379, 0.1747, 0.6347], ["Al", 0.732, 0.1702, 0.821], ["O", 0.5027, 0.9954, 0.6346], ["La", 0.4904, 0.7179, 0.8585], ["O", 0.4792, 0.0015, 0.9677], ["O", 0.9216, 0.531, 0.7279], ["O", 0.4997, 0.4998, 0.9604]]}, "definitions": "The barrier for holes is the channel's valence edge less the insulator's, and that for electrons is the insulator's conduction edge less the channel's. By our own rule, the glass's valence edge passes over one filled level for every 20 anions, which in oxides usually puts it 0.2 to 0.7 eV under the highest, and with nitrogen can put it further. Its conduction edge passes over up to as many empty levels that are spread over fewer than ten atoms.", "run_times": ["r²SCAN and HSE06 on the channel's crystal (8 atoms): 8 s on 16 vCPUs (Intel Xeon).", "melt, quench and vibrations of the glass with PET-MAD, 6 runs (100 atoms): 1,392 to 1,941 s each on 4 vCPUs (AMD EPYC).", "r²SCAN relaxation of the glass in the DFT code, 6 runs (100 atoms): 110 to 1,092 s each on 16 vCPUs (AMD EPYC, Intel Xeon).", "levels of the glass in the DFT code, once with HSE06 and twice with dielectric-dependent PBE0, 6 runs (100 atoms): 223 to 820 s each on 16 vCPUs (AMD EPYC, Intel Xeon).", "melt and quench of the insulator on the channel with PET-MAD, 10 runs (270 atoms): 967 to 1,431 s each on 16 vCPUs (AMD EPYC).", "r²SCAN relaxation of the stack in the DFT code, 10 runs (366 atoms): 293 to 808 s each on 16 vCPUs (AMD EPYC, Intel Xeon)."]}